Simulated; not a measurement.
{"formula": "KNaNdTaO5", "space_group": "P4/nmm", "property": "quasiparticle band gap", "method": {"name": "G₀W₀ from r²SCAN, without phonons or spin–orbit coupling, but for the values that name the coupling", "program": "our DFT code", "known_error": "In our tests on 47 oxides of early transition metals, G₀W₀ from r²SCAN was nearly always too wide: by 0.3 eV on average against ten band gaps, and by 1.2 against 37 edges of absorption. With Ti, V or Cr that is probably partly because our basis is incomplete."}, "notes": ["The 4f electrons of Nd are held in the core, so this is the gap between the other bands, and any 4f level inside it is missed. There is no harder PAW file with that core, so every run has the usual one for Nd.", "Spin–orbit coupling on Ta can narrow the gap by tenths of an eV or more where its p or d states form a band edge, above all a degenerate one.", "Excitons absorb light below this gap: by some tens of meV in a covalent semiconductor, by up to several tenths of an eV in an oxide, and by 1 to 4 eV where molecular ions or separate groups, such as NO₂⁻ or VO₄³⁻, hold them.", "Our DFT code gives the quasiparticle levels, and our own scripts extrapolate them in plane waves and k-points and interpolate them onto a denser mesh of k-points.", "The remaining notes are on the crystal's structure and ground state.", "Nd is calculated as trivalent, with its 4f electrons held in the core, so their moment and levels are left out. Its PAW file is pslibrary's, regenerated with an added f projector that was set by agreement with VASP.", "The ground state's values with spin–orbit coupling are our DFT code's without it, plus the changes that VASP finds in r²SCAN, since our DFT code can't add it with our PAW files that hold 4f electrons in the core."], "caution": "Some of these results are doubtful; see the notes after them.", "values": {"band_gap_eV": 5.76, "gap_type": "direct, or nearly so", "valence_top_at": "Z", "conduction_bottom_at": "Z", "least_direct_gap_eV": 5.76, "numerical_error_eV": 0.13, "quasiparticle_weight_at_valence_top": 0.77, "quasiparticle_weight_at_conduction_bottom": 0.84, "gap_between_the_same_states_in_r²SCAN_eV": 3.94, "gap_between_the_same_states_with_bare_exchange_eV": 13.1, "band_gap_with_spin_orbit_eV": 5.76, "least_direct_gap_with_spin_orbit_eV": 5.76}, "structure": {"origin_choice": 2, "cell": {"a": 5.742, "c": 8.246}, "sites": [["K", "2a", 0.75, 0.25, 0], ["Na", "2c", 0.25, 0.25, 0.2409], ["Nd", "2b", 0.75, 0.25, 0.5], ["Ta", "2c", 0.25, 0.25, 0.7431], ["O", "2c", 0.25, 0.25, 0.9664], ["O", "8j", 0.0201, 0.0201, 0.6726]], "relaxed_in": "r²SCAN", "starting_structure": "a calculated one from the Materials Project"}, "ground_state": {"method": "r²SCAN", "program": "our DFT code", "energy_above_hull_meV_per_atom": 0, "band_gap_eV": 3.94, "band_gap_with_spin_orbit_eV": 3.93, "magnetic_order_without_4f_moments": "none"}, "notes_on_the_results": {"notes": ["Other k-points, in another valley or along a flat band, lie so near an edge in energy that whether the gap is direct is too close to tell. Taken at face value, the valence band is 0.02 eV lower at Γ than at Z.", "On 27 k-points, with the screening and the empty bands cut off at 100 eV, G₀W₀'s gap is an unconverged 5.27 eV. Extrapolating the mesh, from 8 and 27 points, changes that by −0.01 eV. Extrapolating the basis, by runs with harder PAW files and cutoffs of up to 260 eV on a coarser mesh, and by a remainder that is fitted to higher cutoffs in small cells, changes it by +0.50 eV. An edge lies between the mesh's points, where the correction is interpolated. The numerical error is about ±0.13 eV, mostly from the basis.", "Spin–orbit coupling doesn't change the gap in VASP's r²SCAN on this structure, and so is taken not to change G₀W₀'s. That is only an estimate. The least direct gap with it is estimated in the same way. The coupling can't be added in our DFT code, since our PAW files with 4f electrons in the core are only scalar-relativistic."]}, "run_times": {"this_property": ["Our DFT code, G₀W₀@r²SCAN quasiparticle energies with their ground state, 4 runs (18 atoms): from 25 s (2 k-points, 689 bands, 100 eV screening cutoff) to 89 s (2 k-points, 1,394 bands, 165 eV screening cutoff) on 4 vCPUs (Intel Xeon), summing to 3.6 min.", "Our DFT code, G₀W₀@r²SCAN quasiparticle energies with their ground state, 2 runs (18 atoms): 21 s (3×3×3 k-mesh, 689 bands, 100 eV screening cutoff) and 35 s (2 k-points, 2,674 bands, 260 eV screening cutoff) on 16 vCPUs (AMD EPYC).", "Our DFT code, r²SCAN single point with band energies (18 atoms, 36 k-points, bands at 5 k-points): 11 s on 4 vCPUs (Intel Xeon).", "Together these used 30 vCPU-minutes."]}}